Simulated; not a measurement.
{"formula": "SeS", "space_group": "C2", "property": "refractive index and optical absorption", "method": {"name": "r²SCAN+rVV10 by independent particles, moved to HSE06's gap, without excitons, local fields, phonons or spin–orbit coupling", "program": "dft", "known_error": "In our tests on 54 crystals with direct gaps over 1.2 eV, it missed the refractive index measured below the gap by 3% on average, while Abbe numbers were about a quarter too high, and absorption near the edge was often only half the measured."}, "notes": ["Local fields would lower the index and the absorption most for light polarised perpendicular to its chains.", "The onsets share the error of HSE06's gap. In our tests on 150 semiconductors to which it gave 1 to 4 eV, HSE06 missed the measured gap by 0.3 eV on average, and was up to about 1 eV too narrow in ionic ones.", "Coordinates of k are in the reciprocal axes of the conventional cell.", "The remaining notes are on the crystal's structure and ground state.", "The gap in r²SCAN+rVV10 is typically 20 to 30% too narrow, by our tests."], "structure": {"cell": {"a": 5.407, "b": 8.288, "c": 4.858, "beta": 94.71}, "sites": [["Se", "4c", 0.1917, 0, 0.4232], ["S", "4c", 0.171, 0.7974, 0.0883]], "relaxed_in": "r²SCAN+rVV10", "starting_structure": "a calculated one from the Alexandria database"}, "values": {"refractive_index_at_long_wavelengths": 2.63, "electronic_permittivity": 6.92, "refractive_index_at_589_nm": 3.0, "refractive_index_at_589_nm_by_polarisation": {"along b": 2.63, "at 7° from a": 2.97, "nearly perpendicular to the ab plane": 3.35}, "birefringence_at_long_wavelengths": 0.44, "birefringence_at_589_nm": 0.712, "abbe_number": null, "onset_of_direct_absorption_at_1_per_μm_eV": 2.48, "onset_above_band_gap_eV": 0.08, "onset_of_direct_absorption_at_10_per_μm_eV": 2.63, "direct_absorption_at_589_nm_per_μm": 0, "efficiency_of_an_ideal_solar_cell_0.5_μm_thick_by_direct_absorption_percent": 12.3}, "ground_state": {"method": "r²SCAN+rVV10", "program": "dft", "energy_above_hull_meV_per_atom": 46, "magnetic_order": "none"}, "notes_on_the_results": {"notes": ["Every transition is moved up by 0.67 eV, which makes the least direct gap 2.48 eV, as in HSE06. The band gap in HSE06 is 2.41 eV, and without phonons nothing is absorbed between the two.", "The transition across r²SCAN+rVV10's least direct gap, at a point near k = (0.43, 0, 0.06), is weak: its Kane energy 2|p|²/m is 0.95 eV, as a mean over polarisations. The first transition at that point whose mean Kane energy is 1 eV or more lies 1.62 eV higher.", "The polarisations' onsets lie close together: their spread, from where one reaches 1 per μm to where all do, is 0.06 eV.", "Up to 9 eV, the mean ε₂, smoothed, has peaks of 8.8 at 3.5 eV, 10 at 4.5 eV and 4.0 at 7.0 eV.", "The mean index rises by 0.6494 from 656 to 486 nm, for an Abbe number of 3.1, which doesn't count, since the crystal absorbs at or near those wavelengths.", "Sunlight (AM1.5G) offers 7.4 mA/cm² above the band gap of 2.41 eV, of which a film 500 nm thick on a mirror, with no reflection at its front, absorbs 6.4 by direct transitions. With only the radiative loss of a perfect absorber with that gap, a film's efficiency would be 12.3%."]}, "run_times": {"this_property": ["HSE06 single point with band energies (4 atoms, 90 k-points, bands at 8 k-points): 14 s on 16 vCPUs (AMD EPYC).", "r²SCAN+rVV10 single point with independent-particle optics, 2 runs (4 atoms, 150 k-points): 14 s (1 k-point for the optics, 8 empty bands) and 2.0 min (21 empty bands) on 4 vCPUs (AMD EPYC).", "Together these used 13 vCPU-minutes."]}}